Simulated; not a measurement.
{"series": "Core levels after adsorption of CoCp(CO)2 on metals with adsorbed O", "what_changes": "the metal, with its usual cover of O", "about": "These values are gathered from the members' own records, and the series may have further members that aren't given here. A pair of members is compared in the methods that have both. The methods disagree on it if two put it in opposite orders, each by more than any stated margin, and it's otherwise too close to tell if one is within that margin. Signs are counted likewise. A percentage is null where the mean size is within the margin. Agreement between methods doesn't show that they're right.", "quantities": [{"quantity": "Co 2p3/2 binding energy from the Fermi level, in eV", "methods_and_checks": ["Plane-wave PAW DFT in VASP 6.6.1, as the difference of total energies with and without a core hole, corrected on a surface for the hole's periodic images. Each functional takes the same structure, which r²SCAN+rVV10 in our DFT code relaxed, mostly from a learned potential's proposal. Each element's binding energies are tied to one measured line, so the functionals' agreement on their size shows little, and it's their changes between members that test them. The runs have a frozen core, and on our test molecules r²SCAN's 2p shifts of Al, Si, P and S were on average 6 to 7% larger than all-electron PySCF's, by up to 0.6 eV, and some metals' were off by as large a share or more. A small shift whose initial- and final-state parts nearly cancel can be off by a larger one. A member with unlike atoms of an element gives the sort that its note names. Unless the quantity names an element, that atom can be of another element from one member to the next, as the one that binds comes first. Outside metals each face has its own zero, its vacuum level, so a change of binding energy between faces includes that of their potentials, and spectra wouldn't show it as it stands. Members can differ in their site and coverage, and their own records have the known errors."], "members": [{"member": "Mo(110), with half a layer of O in threefold hollows (2×1)", "note": "2p3/2 of Co in CoCp(CO)2, bonded to 7 C; its sort is unchecked against measurements", "r²SCAN": 779.24, "RPBE": 779.23, "PBEsol": 779.24}, {"member": "Ru(0001), with a quarter layer of O in hcp hollows (2×2)", "note": "2p3/2 of Co in CoCp(CO)2, bonded to 7 C, and to 2 Ru of the surface; its sort is unchecked against measurements", "r²SCAN": 779.18, "RPBE": 779.18, "PBEsol": 779.21}, {"member": "Ir(111), with a quarter layer of O in fcc hollows (2×2)", "note": "2p3/2 of Co in CoCp(CO)2, bonded to 7 C, and to Ir of the surface; its sort is unchecked against measurements", "r²SCAN": 778.95, "RPBE": 778.98, "PBEsol": 779.01}], "agreement": {"margin": 0.1, "all methods": {"on_each_member's_sign": {"agree": 3, "disagree": 0}, "on_each_pair's_order": {"agree": 2, "disagree": 0, "too_close_to_tell": 1}}, "RPBE against r²SCAN": {"on_each_member's_sign": {"agree": 3, "disagree": 0}, "on_each_pair's_order": {"agree": 2, "disagree": 0, "too_close_to_tell": 1}, "mean_difference": 0.00667, "mean_absolute_difference_as_percent_of_the_mean_size": 0.0, "mean_absolute_difference_in_changes_between_members_as_percent_of_their_mean_size": 13.8}, "PBEsol against r²SCAN": {"on_each_member's_sign": {"agree": 3, "disagree": 0}, "on_each_pair's_order": {"agree": 2, "disagree": 0, "too_close_to_tell": 1}, "mean_difference": 0.03, "mean_absolute_difference_as_percent_of_the_mean_size": 0.0, "mean_absolute_difference_in_changes_between_members_as_percent_of_their_mean_size": 20.7}}}, {"quantity": "shift from free CoCp(CO)2's Co bonded to 7 C, in eV", "methods_and_checks": ["Plane-wave PAW DFT in VASP 6.6.1, as the difference of total energies with and without a core hole, corrected on a surface for the hole's periodic images. Each functional takes the same structure, which r²SCAN+rVV10 in our DFT code relaxed, mostly from a learned potential's proposal. Each element's binding energies are tied to one measured line, so the functionals' agreement on their size shows little, and it's their changes between members that test them. The runs have a frozen core, and on our test molecules r²SCAN's 2p shifts of Al, Si, P and S were on average 6 to 7% larger than all-electron PySCF's, by up to 0.6 eV, and some metals' were off by as large a share or more. A small shift whose initial- and final-state parts nearly cancel can be off by a larger one. A member with unlike atoms of an element gives the sort that its note names. Unless the quantity names an element, that atom can be of another element from one member to the next, as the one that binds comes first. Outside metals each face has its own zero, its vacuum level, so a change of binding energy between faces includes that of their potentials, and spectra wouldn't show it as it stands. Members can differ in their site and coverage, and their own records have the known errors."], "members": [{"member": "Mo(110), with half a layer of O in threefold hollows (2×1)", "note": "2p3/2 of Co in CoCp(CO)2, bonded to 7 C; counted from free CoCp(CO)2's Co bonded to 7 C; its sort is unchecked against measurements", "r²SCAN": -2.14, "RPBE": -2.2, "PBEsol": -2.03}, {"member": "Ru(0001), with a quarter layer of O in hcp hollows (2×2)", "note": "2p3/2 of Co in CoCp(CO)2, bonded to 7 C, and to 2 Ru of the surface; counted from free CoCp(CO)2's Co bonded to 7 C; its sort is unchecked against measurements", "r²SCAN": -2.09, "RPBE": -2.13, "PBEsol": -1.92}, {"member": "Ir(111), with a quarter layer of O in fcc hollows (2×2)", "note": "2p3/2 of Co in CoCp(CO)2, bonded to 7 C, and to Ir of the surface; counted from free CoCp(CO)2's Co bonded to 7 C; its sort is unchecked against measurements", "r²SCAN": -1.81, "RPBE": -1.88, "PBEsol": -1.68}], "agreement": {"margin": 0.1, "all methods": {"on_each_member's_sign": {"agree": 3, "disagree": 0}, "on_each_pair's_order": {"agree": 2, "disagree": 0, "too_close_to_tell": 1}}, "RPBE against r²SCAN": {"on_each_member's_sign": {"agree": 3, "disagree": 0}, "on_each_pair's_order": {"agree": 2, "disagree": 0, "too_close_to_tell": 1}, "mean_difference": -0.0567, "mean_absolute_difference_as_percent_of_the_mean_size": 2.8, "mean_absolute_difference_in_changes_between_members_as_percent_of_their_mean_size": 9.1}, "PBEsol against r²SCAN": {"on_each_member's_sign": {"agree": 3, "disagree": 0}, "on_each_pair's_order": {"agree": 2, "disagree": 0, "too_close_to_tell": 1}, "mean_difference": 0.137, "mean_absolute_difference_as_percent_of_the_mean_size": 6.8, "mean_absolute_difference_in_changes_between_members_as_percent_of_their_mean_size": 18.2}}}, {"quantity": "O 1s binding energy from the Fermi level, in eV", "methods_and_checks": ["Plane-wave PAW DFT in VASP 6.6.1, as the difference of total energies with and without a core hole, corrected on a surface for the hole's periodic images. Each functional takes the same structure, which r²SCAN+rVV10 in our DFT code relaxed, mostly from a learned potential's proposal. Each element's binding energies are tied to one measured line, so the functionals' agreement on their size shows little, and it's their changes between members that test them. The runs have a frozen core, and on our test molecules r²SCAN's 2p shifts of Al, Si, P and S were on average 6 to 7% larger than all-electron PySCF's, by up to 0.6 eV, and some metals' were off by as large a share or more. A small shift whose initial- and final-state parts nearly cancel can be off by a larger one. A member with unlike atoms of an element gives the sort that its note names. Unless the quantity names an element, that atom can be of another element from one member to the next, as the one that binds comes first. Outside metals each face has its own zero, its vacuum level, so a change of binding energy between faces includes that of their potentials, and spectra wouldn't show it as it stands. Members can differ in their site and coverage, and their own records have the known errors."], "members": [{"member": "Mo(110), with half a layer of O in threefold hollows (2×1)", "note": "1s of O in CoCp(CO)2, bonded to C, and to 2 Mo of the surface; its sort is unchecked against measurements", "r²SCAN": 531.46, "RPBE": 531.47, "PBEsol": 531.65}, {"member": "Ru(0001), with a quarter layer of O in hcp hollows (2×2)", "note": "1s of O in CoCp(CO)2, bonded to C, and to Ru of the surface; its sort is unchecked against measurements", "r²SCAN": 530.98, "RPBE": 530.99, "PBEsol": 531.13}, {"member": "Ir(111), with a quarter layer of O in fcc hollows (2×2)", "note": "1s of O in CoCp(CO)2, bonded to C; its sort is unchecked against measurements", "r²SCAN": 531.14, "RPBE": 531.12, "PBEsol": 531.22}], "agreement": {"margin": 0.1, "all methods": {"on_each_member's_sign": {"agree": 3, "disagree": 0}, "on_each_pair's_order": {"agree": 2, "disagree": 0, "too_close_to_tell": 1}}, "RPBE against r²SCAN": {"on_each_member's_sign": {"agree": 3, "disagree": 0}, "on_each_pair's_order": {"agree": 3, "disagree": 0}, "mean_difference": 0.0, "mean_absolute_difference_as_percent_of_the_mean_size": 0.0, "mean_absolute_difference_in_changes_between_members_as_percent_of_their_mean_size": 6.2}, "PBEsol against r²SCAN": {"on_each_member's_sign": {"agree": 3, "disagree": 0}, "on_each_pair's_order": {"agree": 2, "disagree": 0, "too_close_to_tell": 1}, "mean_difference": 0.14, "mean_absolute_difference_as_percent_of_the_mean_size": 0.0, "mean_absolute_difference_in_changes_between_members_as_percent_of_their_mean_size": 22.9}}}, {"quantity": "shift from free CoCp(CO)2's O bonded to C, in eV", "methods_and_checks": ["Plane-wave PAW DFT in VASP 6.6.1, as the difference of total energies with and without a core hole, corrected on a surface for the hole's periodic images. Each functional takes the same structure, which r²SCAN+rVV10 in our DFT code relaxed, mostly from a learned potential's proposal. Each element's binding energies are tied to one measured line, so the functionals' agreement on their size shows little, and it's their changes between members that test them. The runs have a frozen core, and on our test molecules r²SCAN's 2p shifts of Al, Si, P and S were on average 6 to 7% larger than all-electron PySCF's, by up to 0.6 eV, and some metals' were off by as large a share or more. A small shift whose initial- and final-state parts nearly cancel can be off by a larger one. A member with unlike atoms of an element gives the sort that its note names. Unless the quantity names an element, that atom can be of another element from one member to the next, as the one that binds comes first. Outside metals each face has its own zero, its vacuum level, so a change of binding energy between faces includes that of their potentials, and spectra wouldn't show it as it stands. Members can differ in their site and coverage, and their own records have the known errors."], "members": [{"member": "Mo(110), with half a layer of O in threefold hollows (2×1)", "note": "1s of O in CoCp(CO)2, bonded to C, and to 2 Mo of the surface; counted from free CoCp(CO)2's O bonded to C; its sort is unchecked against measurements", "r²SCAN": -2.46, "RPBE": -2.49, "PBEsol": -2.27}, {"member": "Ru(0001), with a quarter layer of O in hcp hollows (2×2)", "note": "1s of O in CoCp(CO)2, bonded to C, and to Ru of the surface; counted from free CoCp(CO)2's O bonded to C; its sort is unchecked against measurements", "r²SCAN": -2.83, "RPBE": -2.86, "PBEsol": -2.65}, {"member": "Ir(111), with a quarter layer of O in fcc hollows (2×2)", "note": "1s of O in CoCp(CO)2, bonded to C; counted from free CoCp(CO)2's O bonded to C; its sort is unchecked against measurements", "r²SCAN": -2.17, "RPBE": -2.27, "PBEsol": -2.13}], "agreement": {"margin": 0.1, "all methods": {"on_each_member's_sign": {"agree": 3, "disagree": 0}, "on_each_pair's_order": {"agree": 3, "disagree": 0}}, "RPBE against r²SCAN": {"on_each_member's_sign": {"agree": 3, "disagree": 0}, "on_each_pair's_order": {"agree": 3, "disagree": 0}, "mean_difference": -0.0533, "mean_absolute_difference_as_percent_of_the_mean_size": 2.1, "mean_absolute_difference_in_changes_between_members_as_percent_of_their_mean_size": 10.6}, "PBEsol against r²SCAN": {"on_each_member's_sign": {"agree": 3, "disagree": 0}, "on_each_pair's_order": {"agree": 3, "disagree": 0}, "mean_difference": 0.137, "mean_absolute_difference_as_percent_of_the_mean_size": 5.5, "mean_absolute_difference_in_changes_between_members_as_percent_of_their_mean_size": 22.7}}}, {"quantity": "C 1s binding energy from the Fermi level, in eV", "methods_and_checks": ["Plane-wave PAW DFT in VASP 6.6.1, as the difference of total energies with and without a core hole, corrected on a surface for the hole's periodic images. Each functional takes the same structure, which r²SCAN+rVV10 in our DFT code relaxed, mostly from a learned potential's proposal. Each element's binding energies are tied to one measured line, so the functionals' agreement on their size shows little, and it's their changes between members that test them. The runs have a frozen core, and on our test molecules r²SCAN's 2p shifts of Al, Si, P and S were on average 6 to 7% larger than all-electron PySCF's, by up to 0.6 eV, and some metals' were off by as large a share or more. A small shift whose initial- and final-state parts nearly cancel can be off by a larger one. A member with unlike atoms of an element gives the sort that its note names. Unless the quantity names an element, that atom can be of another element from one member to the next, as the one that binds comes first. Outside metals each face has its own zero, its vacuum level, so a change of binding energy between faces includes that of their potentials, and spectra wouldn't show it as it stands. Members can differ in their site and coverage, and their own records have the known errors."], "members": [{"member": "Mo(110), with half a layer of O in threefold hollows (2×1)", "note": "1s of C in CoCp(CO)2, bonded to O and Co, and to 3 Mo of the surface; its sort is unchecked against measurements", "r²SCAN": 284.82, "RPBE": 284.85, "PBEsol": 285.07}, {"member": "Ru(0001), with a quarter layer of O in hcp hollows (2×2)", "note": "1s of C in CoCp(CO)2, bonded to O and Co, and to 3 Ru of the surface; its sort is unchecked against measurements", "r²SCAN": 285.4, "RPBE": 285.4, "PBEsol": 285.6}, {"member": "Ir(111), with a quarter layer of O in fcc hollows (2×2)", "note": "1s of C in CoCp(CO)2, bonded to O and Co, and to Ir of the surface; its sort is unchecked against measurements", "r²SCAN": 285.8, "RPBE": 285.7, "PBEsol": 285.91}], "agreement": {"margin": 0.1, "all methods": {"on_each_member's_sign": {"agree": 3, "disagree": 0}, "on_each_pair's_order": {"agree": 3, "disagree": 0}}, "RPBE against r²SCAN": {"on_each_member's_sign": {"agree": 3, "disagree": 0}, "on_each_pair's_order": {"agree": 3, "disagree": 0}, "mean_difference": -0.0233, "mean_absolute_difference_as_percent_of_the_mean_size": 0.0, "mean_absolute_difference_in_changes_between_members_as_percent_of_their_mean_size": 13.3}, "PBEsol against r²SCAN": {"on_each_member's_sign": {"agree": 3, "disagree": 0}, "on_each_pair's_order": {"agree": 3, "disagree": 0}, "mean_difference": 0.187, "mean_absolute_difference_as_percent_of_the_mean_size": 0.1, "mean_absolute_difference_in_changes_between_members_as_percent_of_their_mean_size": 14.3}}}, {"quantity": "shift from free CoCp(CO)2's C bonded to O and Co, in eV", "methods_and_checks": ["Plane-wave PAW DFT in VASP 6.6.1, as the difference of total energies with and without a core hole, corrected on a surface for the hole's periodic images. Each functional takes the same structure, which r²SCAN+rVV10 in our DFT code relaxed, mostly from a learned potential's proposal. Each element's binding energies are tied to one measured line, so the functionals' agreement on their size shows little, and it's their changes between members that test them. The runs have a frozen core, and on our test molecules r²SCAN's 2p shifts of Al, Si, P and S were on average 6 to 7% larger than all-electron PySCF's, by up to 0.6 eV, and some metals' were off by as large a share or more. A small shift whose initial- and final-state parts nearly cancel can be off by a larger one. A member with unlike atoms of an element gives the sort that its note names. Unless the quantity names an element, that atom can be of another element from one member to the next, as the one that binds comes first. Outside metals each face has its own zero, its vacuum level, so a change of binding energy between faces includes that of their potentials, and spectra wouldn't show it as it stands. Members can differ in their site and coverage, and their own records have the known errors."], "members": [{"member": "Mo(110), with half a layer of O in threefold hollows (2×1)", "note": "1s of C in CoCp(CO)2, bonded to O and Co, and to 3 Mo of the surface; counted from free CoCp(CO)2's C bonded to O and Co; its sort is unchecked against measurements", "r²SCAN": -2.91, "RPBE": -2.79, "PBEsol": -2.64}, {"member": "Ru(0001), with a quarter layer of O in hcp hollows (2×2)", "note": "1s of C in CoCp(CO)2, bonded to O and Co, and to 3 Ru of the surface; counted from free CoCp(CO)2's C bonded to O and Co; its sort is unchecked against measurements", "r²SCAN": -2.22, "RPBE": -2.12, "PBEsol": -1.96}, {"member": "Ir(111), with a quarter layer of O in fcc hollows (2×2)", "note": "1s of C in CoCp(CO)2, bonded to O and Co, and to Ir of the surface; counted from free CoCp(CO)2's C bonded to O and Co; its sort is unchecked against measurements", "r²SCAN": -1.32, "RPBE": -1.37, "PBEsol": -1.23}], "agreement": {"margin": 0.1, "all methods": {"on_each_member's_sign": {"agree": 3, "disagree": 0}, "on_each_pair's_order": {"agree": 3, "disagree": 0}}, "RPBE against r²SCAN": {"on_each_member's_sign": {"agree": 3, "disagree": 0}, "on_each_pair's_order": {"agree": 3, "disagree": 0}, "mean_difference": 0.0567, "mean_absolute_difference_as_percent_of_the_mean_size": 4.2, "mean_absolute_difference_in_changes_between_members_as_percent_of_their_mean_size": 10.7}, "PBEsol against r²SCAN": {"on_each_member's_sign": {"agree": 3, "disagree": 0}, "on_each_pair's_order": {"agree": 3, "disagree": 0}, "mean_difference": 0.207, "mean_absolute_difference_as_percent_of_the_mean_size": 9.6, "mean_absolute_difference_in_changes_between_members_as_percent_of_their_mean_size": 11.3}}}, {"quantity": "shift from free CoCp(CO)2's C bonded to H, 2 C and Co, in eV", "methods_and_checks": ["Plane-wave PAW DFT in VASP 6.6.1, as the difference of total energies with and without a core hole, corrected on a surface for the hole's periodic images. Each functional takes the same structure, which r²SCAN+rVV10 in our DFT code relaxed, mostly from a learned potential's proposal. Each element's binding energies are tied to one measured line, so the functionals' agreement on their size shows little, and it's their changes between members that test them. The runs have a frozen core, and on our test molecules r²SCAN's 2p shifts of Al, Si, P and S were on average 6 to 7% larger than all-electron PySCF's, by up to 0.6 eV, and some metals' were off by as large a share or more. A small shift whose initial- and final-state parts nearly cancel can be off by a larger one. A member with unlike atoms of an element gives the sort that its note names. Unless the quantity names an element, that atom can be of another element from one member to the next, as the one that binds comes first. Outside metals each face has its own zero, its vacuum level, so a change of binding energy between faces includes that of their potentials, and spectra wouldn't show it as it stands. Members can differ in their site and coverage, and their own records have the known errors."], "members": [{"member": "Mo(110), with half a layer of O in threefold hollows (2×1)", "note": "1s of C in CoCp(CO)2, bonded to H, 2 C and Co; counted from free CoCp(CO)2's C bonded to H, 2 C and Co; its sort is unchecked against measurements", "r²SCAN": -1.46, "RPBE": -1.55, "PBEsol": -1.44}, {"member": "Ru(0001), with a quarter layer of O in hcp hollows (2×2)", "note": "1s of C in CoCp(CO)2, bonded to H, 2 C and Co; counted from free CoCp(CO)2's C bonded to H, 2 C and Co; its sort is unchecked against measurements", "r²SCAN": -1.18, "RPBE": -1.28, "PBEsol": -1.14}, {"member": "Ir(111), with a quarter layer of O in fcc hollows (2×2)", "note": "1s of C in CoCp(CO)2, bonded to H, 2 C and Co; counted from free CoCp(CO)2's C bonded to H, 2 C and Co; its sort is unchecked against measurements", "r²SCAN": -1.19, "RPBE": -1.32, "PBEsol": -1.18}], "agreement": {"margin": 0.1, "all methods": {"on_each_member's_sign": {"agree": 3, "disagree": 0}, "on_each_pair's_order": {"agree": 2, "disagree": 0, "too_close_to_tell": 1}}, "RPBE against r²SCAN": {"on_each_member's_sign": {"agree": 3, "disagree": 0}, "on_each_pair's_order": {"agree": 2, "disagree": 0, "too_close_to_tell": 1}, "mean_difference": -0.107, "mean_absolute_difference_as_percent_of_the_mean_size": 8.4, "mean_absolute_difference_in_changes_between_members_as_percent_of_their_mean_size": 14.3}, "PBEsol against r²SCAN": {"on_each_member's_sign": {"agree": 3, "disagree": 0}, "on_each_pair's_order": {"agree": 2, "disagree": 0, "too_close_to_tell": 1}, "mean_difference": 0.0233, "mean_absolute_difference_as_percent_of_the_mean_size": 1.8, "mean_absolute_difference_in_changes_between_members_as_percent_of_their_mean_size": 10.7}}}, {"quantity": "shift from the substrate's own line, of a surface atom that the species has changed, in eV", "methods_and_checks": ["Plane-wave PAW DFT in VASP 6.6.1, as the difference of total energies with and without a core hole, corrected on a surface for the hole's periodic images. Each functional takes the same structure, which r²SCAN+rVV10 in our DFT code relaxed, mostly from a learned potential's proposal. Each element's binding energies are tied to one measured line, so the functionals' agreement on their size shows little, and it's their changes between members that test them. The runs have a frozen core, and on our test molecules r²SCAN's 2p shifts of Al, Si, P and S were on average 6 to 7% larger than all-electron PySCF's, by up to 0.6 eV, and some metals' were off by as large a share or more. A small shift whose initial- and final-state parts nearly cancel can be off by a larger one. A member with unlike atoms of an element gives the sort that its note names. Unless the quantity names an element, that atom can be of another element from one member to the next, as the one that binds comes first. Outside metals each face has its own zero, its vacuum level, so a change of binding energy between faces includes that of their potentials, and spectra wouldn't show it as it stands. Members can differ in their site and coverage, and their own records have the known errors."], "members": [{"member": "Mo(110), with half a layer of O in threefold hollows (2×1)", "note": "3d5/2 of surface Mo bonded to O and 10 Mo, and to O and C of the species; its sort is unchecked against measurements", "r²SCAN": 0.29, "RPBE": 0.25, "PBEsol": 0.24}, {"member": "Ru(0001), with a quarter layer of O in hcp hollows (2×2)", "note": "3d5/2 of surface Ru bonded to O and 9 Ru, and to 2 C of the species; its sort is unchecked against measurements", "r²SCAN": 0.2, "RPBE": 0.2, "PBEsol": 0.2}, {"member": "Ir(111), with a quarter layer of O in fcc hollows (2×2)", "note": "4f7/2 of surface Ir bonded to 9 Ir, and to C of the species; its sort is unchecked against measurements", "r²SCAN": 0.16, "RPBE": 0.13, "PBEsol": 0.12}], "agreement": {"margin": 0.1, "all methods": {"on_each_member's_sign": {"agree": 3, "disagree": 0}, "on_each_pair's_order": {"agree": 1, "disagree": 0, "too_close_to_tell": 2}}, "RPBE against r²SCAN": {"on_each_member's_sign": {"agree": 3, "disagree": 0}, "on_each_pair's_order": {"agree": 1, "disagree": 0, "too_close_to_tell": 2}, "mean_difference": -0.0233, "mean_absolute_difference_as_percent_of_the_mean_size": 10.8, "mean_absolute_difference_in_changes_between_members_as_percent_of_their_mean_size": null}, "PBEsol against r²SCAN": {"on_each_member's_sign": {"agree": 3, "disagree": 0}, "on_each_pair's_order": {"agree": 1, "disagree": 0, "too_close_to_tell": 2}, "mean_difference": -0.03, "mean_absolute_difference_as_percent_of_the_mean_size": 13.8, "mean_absolute_difference_in_changes_between_members_as_percent_of_their_mean_size": null}}}]}